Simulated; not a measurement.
{"formula": "MgAl2SiN4", "space_group": "I-42m", "property": "elastic stiffness", "method": {"name": "r²SCAN, from the stresses under strains of about 1% with the atoms relaxed, at 0 K", "program": "dft", "known_error": "In our tests of r²SCAN on semiconductors and insulators without moments, the bulk modulus was typically 6% from the measured one (167 crystals), and the shear modulus 4%, mostly too high (57)."}, "notes": ["The constants are the independent ones, in Voigt's notation, with x along a and y in the plane of a and b.", "The first three moduli are a polycrystal's, as Hill's means of Reuss's and Voigt's bounds, and they give the sound speeds and the Debye temperature. The hydrostatic bulk modulus is a single crystal's, in the limit of zero pressure. The minimum conductivity is Cahill's estimate of what vibrations alone would carry in the same solid fully disordered, at high temperature, and isn't the crystal's.", "An elastically stable crystal can still have unstable vibrations.", "The remaining notes are on the crystal's structure and ground state.", "The gap in r²SCAN is typically 20 to 30% too narrow, by our tests."], "values": {"bulk_modulus_GPa": 202, "shear_modulus_GPa": 120, "young_modulus_GPa": 301, "poisson_ratio": 0.25, "elastically_stable": true, "elastic_constants_GPa": {"C11": 314, "C12": 132, "C13": 166, "C33": 260, "C44": 191, "C66": 159}, "density_g_per_cm3": 3.21, "hydrostatic_bulk_modulus_GPa": 202, "bulk_modulus_bounds_GPa": [202, 202], "shear_modulus_bounds_GPa": [105, 136], "universal_anisotropy_index": 1.5, "bulk_over_shear_modulus": 1.67, "young_moduli_along_x_y_z_GPa": [204, 204, 136], "linear_compressibilities_along_x_y_z_per_TPa": [1.54, 1.54, 1.88], "longitudinal_sound_speed_km_per_s": 10.6, "transverse_sound_speed_km_per_s": 6.12, "mean_sound_speed_km_per_s": 6.8, "debye_temperature_K": 925, "minimum_lattice_thermal_conductivity_W_per_m_K": 2.7}, "structure": {"cell": {"a": 4.466, "c": 8.417}, "sites": [["Mg", "2a", 0, 0, 0], ["Al", "4d", 0, 0.5, 0.25], ["Si", "2b", 0, 0, 0.5], ["N", "8i", 0.2211, 0.2211, 0.3737]], "relaxed_in": "r²SCAN", "starting_structure": "a calculated one from the Alexandria database"}, "ground_state": {"method": "r²SCAN", "program": "dft", "energy_above_hull_meV_per_atom": 43, "magnetic_order": "none"}, "run_times": {"this_property": ["r²SCAN relaxation in a fixed cell for the elastic constants, 2 runs (8 atoms, 245 k-points, 5 steps): 8 to 9 s each on 16 vCPUs (AMD EPYC).", "r²SCAN relaxation in a fixed cell for the elastic constants, 2 runs (8 atoms, 245 k-points, 5 steps): 18 to 19 s each on 4 vCPUs.", "Together these used 7.0 vCPU-minutes."]}}